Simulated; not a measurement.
{"formula": "SrNiF5", "space_group": "C2/c", "property": "a calculation that gave no result", "of": {"calculation": "magnetocrystalline anisotropy", "settings": {"functional": "r2SCAN", "self-consistent": false}}, "method": {"name": "magnetocrystalline anisotropy, for the crystal as relaxed in r²SCAN+U (U = 2.4 eV on Ni)", "program": "dft"}, "notes": ["The remaining notes are on the crystal's structure and ground state.", "In our tests on five chlorides and bromides, the gap in r²SCAN with a U was up to 1.5 eV too narrow. We have tested no fluoride, whose gap may be several eV too narrow.", "r²SCAN+U can choose the wrong magnetic order, or give one to a crystal that really has none."], "caution": "The crystal's structure or ground state is in some doubt; see the notes after the results.", "structure": {"cell": {"a": 9.234, "b": 6.414, "c": 7.973, "beta": 115.95}, "sites": [["Sr", "4e", 0, 0.4496, 0.25], ["Ni", "4a", 0, 0, 0], ["F", "4e", 0, 0.0619, 0.25], ["F", "8f", 0.0154, 0.2833, 0.977], ["F", "8f", 0.2134, 0.0221, 0.6105]], "relaxed_in": "r²SCAN+U (U = 2.4 eV on Ni)", "starting_structure": "a calculated one, made by putting other elements into a structure from the Materials Project or the Crystallography Open Database and relaxing it with the learned potential PET-OMat"}, "ground_state": {"method": "r²SCAN+U", "program": "dft", "energy_above_hull_meV_per_atom": 31, "magnetic_order": "antiferromagnetic"}, "notes_on_the_results": {"notes": ["The anisotropy is not settled, since second variation couldn't be solved, and self-consistent runs alone aren't made for an order of so low a symmetry. The finest k-mesh has 48 points, with a smearing of 0.05 eV.", "The remaining notes are on the crystal's structure and ground state.", "The crystal lies 31 meV per atom above another structure of this formula, one built by analogy with a form of BaMnF₅, in space group P2_12_12_1."]}, "run_times": {"this_calculation": ["r²SCAN single point with force-theorem magnetic anisotropy, stopped by an error (14 atoms, 48 k-points, spin-polarised): 40 s on 16 vCPUs (AMD EPYC).", "r²SCAN single point (14 atoms, 48 k-points, spin-polarised): 47 s on 4 vCPUs (AMD EPYC).", "pymatgen, Ewald sums of magnetic dipoles: 2 s on 4 vCPUs (AMD EPYC).", "Together these used 14 vCPU-minutes."]}}